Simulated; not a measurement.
{"fragment": "SiH3SiH2SiH2", "formula": "Si3H7", "covered_by": "Cl*, 14 in the cell, or 9.1 a nm²", "face": "NbSi₂(10-12)", "about": "Part of a network of reactions for the thermal atomic layer deposition of NbSi2 on itself. The slab was cut from the crystal at rev-vdW-DF2's lattice (a = 4.810, c = 6.607 Å), and is 7.6 Å thick, with its lowest 52% of atoms held and Si outermost. In rev-vdW-DF2 it had the lowest surface energy, by only 1 to 3%, of 24 endings of 6 low-index faces that aren't polar, each in its smallest cell, at chemical potentials midway between those of the film's equilibria with its two neighbouring solids. In rev-vdW-DF2's tests of this slab with Cl, CO and an adatom, a finer k-mesh than the energies' moved an energy of adsorption by up to 0.006 eV (0.5%), a wider cell (where the site was the same) by 0.01 eV (1.0%), and more held layers by 0.03 eV (2.5%), where the percentages are of those energies' mean size.", "method": "Plane-wave PAW DFT in our DFT code. rev-vdW-DF2 made the structures and vibrations, from starts that learned potentials proposed, and r²SCAN+rVV10, optB88-vdW and RPBE are single points on those structures. optB88-vdW is close kin to rev-vdW-DF2, so their agreement shows little. RPBE has no dispersion, so it binds large fragments too weakly, to the slab and to each other. A star marks what is adsorbed. Energies are electronic, with no zero-point energy unless they say so. PET-MAD ran with D3 dispersion. The slab is Nb27Si60, with its lowest 45 atoms held, in a cell of 1.53 nm² by 27.5 Å, with a dipole correction. Its k-mesh is 2×2 shifted for structures and 3×3 shifted for energies, which are extrapolated from a Gaussian smearing of 0.2 eV. Each energy had a search for lower electronic states. rev-vdW-DF2's also tested for a magnet, and the other methods have spin only where it found one. In a bond or a structure the slab's atoms are marked (s) and the layer's (l), and z is from the slab's highest atom under the layer alone. Atoms count as bonded within 1.22 times the sum of their covalent radii plus 0.1 Å, and hollows of different stacking aren't told apart. Wavenumbers are with the slab held still, so by the reduced mass the stretch of a bond to one of its atoms is too low, by up to about half where that atom is much the lighter. The layer is held still too, so the stretch of a heavy atom's bond to one of its light atoms can be several times too low. The layer's copies are spectators, and whatever the equation names is added to them. Every structure has that same count, which stay whole on the slab but are arranged anew, and its energy is taken against the layer alone, as its own search arranged it, which needn't be the lowest way. What is added can squeeze the spectators into the rest of a small cell, which can cost more than on a wide face at this coverage. Only a metal atom that is added, bare or in a complex, may bond to spectators, and not if one of its ligands is their like. Any other bond to one counts as another species, and so as another step. Whether such a layer would form, or last at a process's temperature, isn't tested here.", "the_layer_alone_in_rev-vdW-DF2": {"copies_by_their_bonds": {"Cl to 1 Nb and 1 Si": 9, "Cl to 1 Si": 4, "Cl to 2 Nb": 1}, "it_rebuilds_the_face": "It moves atoms of the slab by up to about 1.6 Å."}, "known_errors": ["Against 9 binding energies of H, O and small molecules on Ru, Rh and Ir, derived from measurements, the mean absolute error was 0.33 eV (29% of the mean size) in rev-vdW-DF2, 0.49 (43%) in r²SCAN+rVV10, 0.33 (29%) in optB88-vdW and 0.29 (25%) in RPBE. In rev-vdW-DF2, all of them were too strong. RPBE's error is mostly that of NH₃ and two alkanes, which it binds too weakly or not at all. In rev-vdW-DF2, 7 differences between them of over 0.2 eV (0.61 on average) were 25% off, and 100% had the right sign. So rev-vdW-DF2 missed our pass mark (0.2 eV and 25%, with differences under 50% off and 85% right in sign). Trends between faces are barely tested. No measured case had a halogen, a precursor or a large ligand, or was on Mo or a compound.", "That check is of clean faces. Among spectators only two values were checked, water's binding among O on Ru and CO's barrier to burning among O on Rh (with 0.44 of a layer, against the measured 0.5), and the mean absolute error was 0.18 eV (20% of the mean size) in rev-vdW-DF2, 0.33 (37%) in r²SCAN+rVV10, 0.18 (21%) in optB88-vdW and 0.27 (30%) in RPBE. These are too few for a pass.", "A lower arrangement may exist. A fragment that is no step's reactant has seldom had such a start.", "Of 161 random states and tops on covered faces, a search twice as long from another seed found one lower by over 0.1 eV for 29 (18%), by 1.12 eV at most, and only a higher one for 25. It found one for 1 of the 2 that had none.", "In 14 random cases with no spin in the narrower cells, VASP's r²SCAN+rVV10 gave the saddles' heights over their two ends within 0.008 eV of this program's on average (1.0% of their mean size), and 0.04 eV at worst."], "search": "The learned potential PET-MAD relaxed 118 starts, and then 64 changes to the lowest. Some were set aside, as a spectator rose out of contact with the slab (45 starts); it bonded to a spectator (14 starts); it broke up (7 starts); one of the slab's atoms left its site (5 starts). Another learned potential relaxed the lowest again. DFT relaxed 2 of the proposed structures.", "reaction": "3 SiH4(g) → SiH3SiH2SiH2* + 2.5 H2(g)", "its_energy_eV": {"covered": {"rev-vdW-DF2": -0.84, "r²SCAN+rVV10": -0.82, "optB88-vdW": -0.92, "RPBE": 0.24, "range": "1.16 eV, 165% of their mean size (0.10 eV without RPBE)", "signs": "differ, but only by RPBE's"}, "clean": {"rev-vdW-DF2": -1.7, "r²SCAN+rVV10": -1.75, "optB88-vdW": -1.41, "RPBE": -0.43}}, "rise_from_the_clean_face_eV": {"rev-vdW-DF2": 0.85, "r²SCAN+rVV10": 0.93, "optB88-vdW": 0.49, "RPBE": 0.67, "range": "0.44 eV, 60% of their mean size (0.44 eV without RPBE)", "signs": "agree"}, "in_rev-vdW-DF2": {"bonded": "Si to 1 Si", "bonded_on_the_clean_face": "Si to 1 Nb and 1 Si; H to 1 Nb (×3); Si to 2 Nb and 1 Si", "bonds_to_the_slab_Å": {"Si1–Si(s)": [2.38]}, "own_bonds_Å": {"Si1–H2": 1.5, "Si1–H3": 1.49, "Si1–Si4": 2.36, "Si4–H5": 1.49, "Si4–H6": 1.5, "Si4–Si7": 2.35, "Si7–H8": 1.49, "Si7–H9": 1.49, "Si7–H10": 1.49}, "bader_charge_e": 0.29, "bader_charges_e": {"Si1": 1.4, "Si4": 1.32, "Si7": 1.99}, "work_function_eV": {"the_layer_alone": 5.21, "with_it": 5.1}, "wavenumbers_cm-1": "38 50 73 84 89 112 143 259 343 367 391 448 492 500 608 653 684 719 850 873 895 913 918 2117 2132 2147 2154 2163 2168 2174", "to_the_nearest_spectators_Å": ["H5–Cl(l) 3.23", "Si1–Cl(l) 3.28", "H2–Cl(l) 3.31"], "structure_Å": "Si1 0.00 0.00 2.39; H2 1.06 1.00 2.71; H3 0.54 -1.37 2.62; Si4 -1.93 0.38 3.68; H5 -3.13 -0.15 2.96; H6 -1.75 -0.45 4.92; Si7 -2.21 2.62 4.34; H8 -3.36 2.71 5.28; H9 -0.97 3.05 5.05; H10 -2.44 3.53 3.18; Si(s) -0.40 0.42 0.08; Cl(l) -4.95 -1.52 0.67; Cl(l) -1.70 2.17 0.60; Cl(l) 1.41 4.12 1.65"}, "doubts": ["Some of these results are doubtful; see the notes after them."], "notes_on_the_results": {"doubts": ["SiH3SiH2SiH2*, with the layer, moves an atom of the slab by about 1.67 Å, so it doesn't simply lie on the face as that was cut.", "In rev-vdW-DF2 2 of 6 starts of SiH3SiH2SiH2* on the clean face didn't stay as they were. The lowest of those became SiH2SiH2* + SiH3*, 0.62 eV below the given state, which may be short-lived."]}, "run_times": ["a search for a fragment's layers with the learned potential PET-MAD (107 atoms): 3,596 s on 16 vCPUs (AMD EPYC).", "anneals by molecular dynamics, and relaxations with a learned potential, and not DFT (101 atoms): 86 s on one shared H100.", "relaxations with a learned potential, and not DFT, 2 runs (101 to 111 atoms): 1 to 2 s each on one shared H100.", "rev-vdW-DF2 relaxation of a slab in our DFT code, 7 runs (101 to 111 atoms): 80 to 266 s each on 16 vCPUs (AMD EPYC, Intel Xeon).", "rev-vdW-DF2 single point on a slab in our DFT code, with a search for lower electronic states, 4 runs (101 to 111 atoms): 29 to 909 s each on 16 vCPUs (AMD EPYC, Intel Xeon).", "a search for a fragment's poses with the learned potential PET-MAD (97 atoms): 736 s on 16 vCPUs (AMD EPYC).", "a search for a fragment's poses among spectators with the learned potential PET-MAD (111 atoms): 853 s on 16 vCPUs (AMD EPYC).", "r²SCAN+rVV10 single point on a slab in our DFT code, with a search for lower electronic states, 2 runs (101 to 111 atoms): 157 to 445 s each on 16 vCPUs (AMD EPYC, Intel Xeon).", "optB88-vdW single point on a slab in our DFT code, with a search for lower electronic states, 2 runs (101 to 111 atoms): 107 to 201 s each on 16 vCPUs (AMD EPYC, Intel Xeon).", "RPBE single point on a slab in our DFT code, with a search for lower electronic states, 2 runs (101 to 111 atoms): 46 to 85 s each on 16 vCPUs (AMD EPYC).", "rev-vdW-DF2 force constants of an adsorbate by finite differences in our DFT code, 2 runs (111 atoms): 452 to 914 s each on 16 vCPUs (AMD EPYC, Intel Xeon)."]}